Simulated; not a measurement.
{"formula": "Cu2C3N3H3I2", "space_group": "Cmc2_1", "property": "orbital make-up of the electronic states", "method": {"name": "r²SCAN, with Löwdin's projections of the states", "program": "our DFT code", "known_error": "In our tests on 61 crystals, our DFT code and VASP agreed within 0.05 eV on a centre and 1 point on a share nine times in ten, but another choice of orbitals often changes a share by 10 to 60% of itself, and typically moves a centre by 0.1 eV, or by 0.3 for an early metal's d and 0.7 for a metal's p."}, "notes": ["Our DFT code projects the states on free atoms' orbitals, made orthogonal by Löwdin's method, and our own script averages over energy, so counts and shares are approximate.", "A shell's centre is the mean energy of the middle 80% of its filled states, over all its element's atoms, and its marks are the means around their 10% and 90% points. Its count includes its share of the bonds, so a formally empty shell has one too.", "Energies are from the valence-band top, and states are counted down to −12 eV. A shell may have gaps between its marks, so its centre is a mean and needn't be a level. Weight in a distant band can pull a mark far out, and the centre too.", "The shares of the highest filled and the lowest empty state are means over any states that are degenerate with them. Those within 0.3 eV can differ, since a flatter band nearby can outweigh that state.", "The rest of the states lies in shells that aren't named, such as most elements' outer s, or in no orbital, as between the atoms. Most metals' empty p shells aren't projected on, so their neighbours' counts and shares take in part of that weight.", "These states are calculated without spin–orbit coupling, which would split I 5p.", "The remaining notes are on the crystal's structure and ground state.", "r²SCAN binds monovalent Cu in halides too weakly against divalent Cu and the metal, by 0.3 to 0.5 eV for each Cu atom in our tests against measurement. So it makes the real CuCl, CuBr and CuI unstable, and halides with less Cu too stable.", "r²SCAN puts Cu's and Ag's filled d levels too high, so such a compound's gap is typically 0.6 to 1.1 eV too narrow, and can close."], "caution": "Some of these results are doubtful; see the notes after them.", "values": {"filled_shells": {"Cu 3d": {"electrons_per_atom": 9.8, "centre_eV": -1.29, "lower_mark_eV": -3.0, "upper_mark_eV": -0.5}, "C 2p": {"electrons_per_atom": 2.2, "centre_eV": -7.72, "lower_mark_eV": -10.7, "upper_mark_eV": -4.6}, "N 2p": {"electrons_per_atom": 3.3, "centre_eV": -6.12, "lower_mark_eV": -10.2, "upper_mark_eV": -3.1}, "H 1s": {"electrons_per_atom": 0.6, "centre_eV": -7.94, "lower_mark_eV": -10.6, "upper_mark_eV": -4.9}, "I 5p": {"electrons_per_atom": 5.5, "centre_eV": -3.14, "lower_mark_eV": -4.5, "upper_mark_eV": -0.6}}, "shares_within_0.3_eV_of_the_valence_band_top_percent": {"Cu 3d": 63, "I 5p": 29, "N 2p": 4, "C 2p": 1, "the rest": 3}, "shares_within_0.3_eV_of_the_conduction_band_bottom_percent": {"C 2p": 57, "N 2p": 34, "Cu 3d": 3, "I 5p": 1, "the rest": 5}, "shares_of_the_highest_filled_state_percent": {"Cu 3d": 65, "I 5p": 23, "N 2p": 9, "the rest": 3}, "shares_of_the_lowest_empty_state_percent": {"C 2p": 58, "N 2p": 32, "Cu 3d": 3, "I 5p": 1, "the rest": 6}}, "structure": {"cell": {"a": 15.532, "b": 7.729, "c": 6.934}, "sites": [["Cu", "8b", 0.1862, 0.1623, 0], ["C", "4a", 0, 0.2052, 0.0378], ["C", "8b", 0.0723, 0.3952, 0.2251], ["N", "4a", 0, 0.4644, 0.2909], ["N", "8b", 0.0759, 0.2645, 0.098], ["H", "4a", 0, 0.1014, 0.9327], ["H", "8b", 0.1331, 0.4472, 0.2755], ["I", "8b", 0.1823, 0.1604, 0.622]], "relaxed_in": "r²SCAN", "starting_structure": "a measured one from the Crystallography Open Database"}, "ground_state": {"method": "r²SCAN", "program": "our DFT code", "energy_above_hull_meV_per_atom": 179, "magnetic_order": "none"}, "notes_on_the_results": {"notes": ["What a shell has below the lowest energy that is counted, as in the 2s bands of N, O and F, is left out, so its count can be short. That limit may run through a band here, so the marks and centres of C 2p, N 2p and H 1s may depend on it."]}, "run_times": {"this_property": ["Our DFT code, r²SCAN single point with density of states (26 atoms, 4×4×4 k-mesh, 8×8×8 k-mesh for the density of states): 83 s on 16 vCPUs (AMD EPYC)."]}}